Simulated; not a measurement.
{"formula": "PuSi", "space_group": "Pnma", "property": "surface energy and work function", "of": {"face": "(0 0 1)", "termination": "PuSi, with PuSi at 1.30 Å beneath it as cut"}, "method": {"name": "r²SCAN on a slab", "program": "dft", "known_error": "In our r²SCAN tests on four faces of Fe and Ni, work functions were 0.25 to 1.0 eV too low, and Fe's mean surface energy matched measurement; other magnets' are untested."}, "notes": ["The slab was started in the crystal's magnetic order, and no other was tried at the face.", "Its f electrons can settle in other orbitals than the crystal's, which isn't checked directly. In our tests that moved a metal's surface energy by about 0.1 J/m², and made an oxide's far too high.", "The surface stress is rough: in our test on one face of a metal, it went from 0.8 to 1.9 N/m with the mesh and the thickness.", "The moments are sizes, for each element's outermost atoms, however deep those lie. Each is within a sphere whose radius is about 0.4 of its atom's shortest bond, so a change in that bond at the face changes the value by that alone.", "The cut breaks 25.9 Pu–Si (3.01 to 3.20 Å) and 12.9 Pu–Pu (3.67 Å) bonds per nm², for the two new faces together.", "The slab is bare and stoichiometric. A learned potential (PET-OMat) chose its cut and starting positions, from which r²SCAN relaxed it. A reconstruction may have been missed, and no other thickness was tried.", "The values leave out spin–orbit coupling.", "The remaining notes are on the crystal's structure and ground state.", "A partly filled 5f shell has several states in r²SCAN, and a calculation can end in one that is up to 0.1 eV per atom above the lowest, with another gap and another ranking of the magnetic orders. In our tests, r²SCAN's volumes for metals with moments on plutonium ran from 6% too small to 10% too large.", "The ground state's moments on plutonium are the spins alone, without the orbital moments that spin–orbit coupling brings. The real moments on plutonium, and their order, may be quite different, and in many such metals they vanish.", "DFT can miss strong correlation in the 5f bands of plutonium, so the real states at the Fermi level may be quite different.", "r²SCAN can give a metal moments that are too large, or that the real one lacks, and can choose the wrong order."], "caution": "The crystal's structure or ground state is in some doubt; see the notes after the results.", "values": {"surface_energy_J_per_m2": 1.34, "work_function_eV": 3.46, "tensile_surface_stress_averaged_over_directions_N_per_m": 1.0, "outer_atoms_move_out_from_slab_middle_A": {"Pu": -0.03, "Si": -0.1}, "moment_within_spheres_of_topmost_atoms_μB": {"Pu": 5.24}, "their_moment_within_spheres_in_the_crystal_μB": {"Pu": 5.08}}, "structure": {"cell": {"a": 8.057, "b": 3.839, "c": 5.796}, "sites": [["Pu", "4c", 0.1775, 0.25, 0.1059], ["Si", "4c", 0.0316, 0.25, 0.6186]], "relaxed_in": "r²SCAN", "starting_structure": "a measured one from the Crystallography Open Database", "slab": {"atoms": 16, "thickness_A": 11.6, "surface_cell": {"a": 3.84, "b": 8.06, "gamma": 90.0}}}, "ground_state": {"method": "r²SCAN", "program": "dft", "energy_above_hull_meV_per_atom": 0, "magnetic_order": "ferromagnetic"}, "notes_on_the_results": {"notes": ["The remaining notes are on the crystal's structure and ground state.", "Spin–orbit coupling takes the ground state's density of states at the Fermi level from 0.40 to 0.75 per eV per atom. So large a change may come from a sharp peak, and is then unreliable."]}, "run_times": {"this_property": ["The learned potential PET-OMat, first guess at the structure, which DFT may not use (8 atoms): 11 s on 4 vCPUs (Intel Xeon).", "The learned potential PET-OMat, screening and relaxations of candidate slabs, 3 runs (at most 96 atoms): from 24 s (1 face) to 2.4 min (13 faces) on 16 vCPUs (AMD EPYC), summing to 3.2 min.", "r²SCAN relaxation in a fixed cell, 3 runs (spin-polarised, cell with vacuum): from 9.8 min (16 atoms, 50 k-points, 6 steps) to 30 min (32 atoms, 28 k-points, 6 steps) on 16 vCPUs (AMD EPYC), summing to 54 min.", "r²SCAN single point, with its SCF unconverged (32 atoms, 50 k-points, spin-polarised, cell with vacuum): 15 min on 16 vCPUs (AMD EPYC).", "r²SCAN single point (32 atoms, 50 k-points, spin-polarised, cell with vacuum): 27 min on 32 vCPUs (AMD EPYC).", "r²SCAN single point, 5 runs (spin-polarised): from 69 s (8 atoms, 1,350 k-points) to 42 min (16 atoms, 150 k-points, cell with vacuum) on 16 vCPUs, summing to 57 min.", "Together these used 49 vCPU-hours.", "These runs were for 3 cuts of its faces together."]}}